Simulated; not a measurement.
{"formula": "KLi2OsBr8", "space_group": "P-1", "property": "band gap", "method": {"name": "HSE06, without phonons or spin–orbit coupling", "program": "dft", "known_error": "In our one test on a magnet of a 4d or 5d metal HSE06's gap was about 2 eV wider than the measured one, and in 44 magnetic insulators of 3d metals it missed by 0.7 eV on average."}, "notes": ["Whether the gap is direct is judged in the zone of the magnetic cell, which is twice as large as the crystal's primitive cell and folds its bands.", "Spin–orbit coupling, which is left out, may change this gap.", "The remaining notes are on the crystal's structure and ground state.", "The magnetic orders were compared without spin–orbit coupling, which is strong on Os, and can change which is lowest.", "r²SCAN+rVV10 can choose the wrong magnetic order, or give one to a crystal that really has none."], "caution": "The crystal's structure or ground state is in some doubt; see the notes after the results.", "structure": {"cell": {"a": 6.346, "b": 6.859, "c": 9.118, "alpha": 115.53, "beta": 94.73, "gamma": 95.94}, "sites": [["K", "1a", 0, 0, 0], ["Li", "2i", 0.3968, 0.3286, 0.828], ["Os", "1b", 0, 0, 0.5], ["Br", "2i", 0.0493, 0.7075, 0.2272], ["Br", "2i", 0.1797, 0.8109, 0.6375], ["Br", "2i", 0.3426, 0.2136, 0.5125], ["Br", "2i", 0.4696, 0.2855, 0.079]], "relaxed_in": "r²SCAN+rVV10", "starting_structure": "a calculated one from the Alexandria database"}, "values": {"band_gap_eV": 1.15, "gap_type": "indirect, but nearly direct", "least_direct_gap_eV": 1.17, "band_gap_with_spin_orbit_eV": null}, "ground_state": {"method": "r²SCAN+rVV10", "program": "dft", "energy_above_hull_meV_per_atom": 73, "band_gap_eV": 0.55, "band_gap_with_spin_orbit_eV": 0.4, "magnetic_order": "antiferromagnetic"}, "notes_on_the_results": {"notes": ["HSE06 with spin–orbit coupling isn't set up here for magnets. The change that the coupling makes in r²SCAN+rVV10 would leave a gap of 1.00 eV, but what it does to this partly filled shell there needn't hold in HSE06.", "The remaining notes are on the crystal's structure and ground state.", "Started from a learned potential's guess instead, DFT relaxes the crystal into another form, with space group P-1 and 28.44 Å³ per atom, which is 14 meV per atom lower, and which the energy above the hull doesn't count."]}, "run_times": {"this_property": ["HSE06 single point with band energies (24 atoms, 12 k-points, bands at 7 k-points, spin-polarised): 66 s on 32 vCPUs (Intel Xeon)."]}}